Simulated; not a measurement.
{"title": "Selective deposition: MoCl₅ [molybdenum pentachloride] on a layer of the inhibitor IiPr [1,3-diisopropylimidazol-2-ylidene] on bare TiN(100)", "layer": {"each_molecule_binds_by": "IiPr → C₉H₁₅N₂* + ½ H₂", "molecules_in_the_full_cell": 3, "molecules_per_nm2": 1.7, "note": "The layer is taken as given here, whether or not it would form and last at a process's temperature."}, "notation": "A star marks what is bound to the surface, and an inhibitor's group is written as its formula in square brackets.", "series": [{"series": "Selective deposition: MoCl₅ [molybdenum pentachloride] on a layer of IiPr [1,3-diisopropylimidazol-2-ylidene] on each surface", "what_changes": "the surface"}, {"series": "Selective deposition: each precursor on a layer of IiPr [1,3-diisopropylimidazol-2-ylidene] on bare TiN(100)", "what_changes": "the precursor"}, {"series": "Selective deposition: MoCl₅ [molybdenum pentachloride] on a layer of each inhibitor on bare TiN(100)", "what_changes": "the inhibitor"}], "method": {"slab": "The slab was cut from the bulk crystal, with 4 atomic layers. The lowest 2 are held at the bulk's places. Its pattern was then repeated in a wider cell. Learned potentials proposed the layer's packing. For this record DFT relaxed all but the 80 held atoms of the slab's 238 (Ti₈₀C₂₇H₄₅N₈₆), in a periodic cell of 13.36 by 13.36 Å at 90° (1.78 nm²) that is 25 Å high. Those atoms and that height are the full layer's.", "dft": "Plane-wave PAW DFT, with a cutoff of 510 eV (around which the plane waves fade out), a 2×2 mesh of k-points shifted from Γ by 0.5 and 0.5 of a step, Gaussian smearing of 0.2 eV and a dipole correction. Each gas is one molecule in a box, at the same cutoff. Structures were converged on r²SCAN+rVV10's own forces, to 0.05 eV/Å, or at worst 0.1, unless a doubt says otherwise, by our optimiser, in which a learned potential only chooses the next point. Each energy is then a single point with a search for lower electronic states, magnetic ones included. The values in optB88-vdW and rev-vdW-DF2 are such single points on r²SCAN+rVV10's structures, and not those methods' own minima or saddles.", "search": "The structures were proposed by the potential PET-MAD (PET-MAD-S 1.6, learned from r²SCAN without spin), with D3(BJ) added. For binding, the whole precursor was dropped on the layer from up to 24 starts, and the lowest were briefly annealed with the layer. A reaction's own start counts as bound too, unless the potential's way in to it has a hump that would hinder it. A lower start behind such a hump is noted, or listed as a reaction if it binds by over 1.8 eV. Each search's energies count from the lowest, in DFT, of a few forms of the layer alone, among them any lower one that it had itself made. These reactions were searched, unless a note says otherwise: the sort that is fastest on the clean face and up to two others, at the roomiest places that the layer leaves, and the likeliest of a few sorts of attack on the inhibitor. For each, the precursor was lowered into the layer from up to 24 starts, held with its bonds half made, and annealed. The lowest structures were climbed to saddles, or scanned along those bonds. Where the top was low, the precursor was also drawn back out by stages, to look for a higher point on its way in. DFT then converged the best path's top and its products, but didn't follow the path between them. A saddle has a negative curvature in DFT along the reacting bonds, and may have soft unstable motions besides. Where none was reached, the top is a structure that springs held, without the springs' energy, which can lie above or below the true saddle. Where the way in has a top too, the values are for the one whose free energy at 500 K is estimated to be higher, and each rate takes whichever is higher by its own method and temperature. A second learned potential also annealed some of the best structures, and its structure is used where DFT found that clearly lower. A lower pose or path, or another reaction altogether, may exist.", "warnings": "The optimiser's points go through the program's interface for dynamics, which can warn of a trajectory's energy whenever the search jumps to an unrelated structure. A real change of electronic state at a given structure shows against its single point, and is then listed as a doubt.", "states": "All of these are r²SCAN+rVV10's, unless a key names another method. An atom's number is its place in the cell, and a bonded neighbour is any atom within about 1.3 times the sum of the covalent radii, which at a saddle can be a mere contact. Energies count from the surface before the step, with any arriving gas far away. Atoms' moments are Hirshfeld's. The dipole is the whole cell's, and is positive where its positive end is on top. The room above a site is the mean distance to the inhibitors' nearest heavy atom from points 1.5, 3 and 4.5 Å above it, each counted up to 6 Å. Positions are those of the precursor and the atoms that hold it, with the vacuum along +z.", "rates": "Rates are by transition-state theory, from each named method's energies on r²SCAN+rVV10's structures, with a value for each temperature. The spread is the range of the methods' logarithms. rev-vdW-DF2 and optB88-vdW are close kin, so their agreement shows little. Gases are ideal, with their translation, rigid rotation, symmetry number and spin. Vibrations from the clean face are r²SCAN+rVV10's harmonic ones for the same sort of state without the inhibitor, so they leave out any entropy that crowding takes. Estimated vibrations come from a rule of ours, which turns a gas's rigid motions into soft vibrations and is fitted to calculated ones, so their prefactors are only typical ones. On 919 calculated states, most of them outside that fit, it misses the free energy's thermal part by 12% on average (about 13-fold in a rate at 280 °C), and by far more with bulky ligands, so it's shifted to match a like calculated state where there is one. Every site is taken to cover 0.2 nm², to match the calculated one, to ignore its neighbours and to trap each molecule that strikes it while it's empty. Desorption follows from that by detailed balance. “At once” marks a constant over kT/h, about 10¹³ s⁻¹, where this theory fails and no spread is given. A reaction's rate is how fast an unreacted site is converted for good, if that were its only reaction. A product can fall back until its by-product leaves, or until a further step uses it up, which is assumed to take a second. Only the time that a site spends unreacted is counted, so a rate can exceed that step's. The rate includes the wait for a molecule, so it can't exceed the collisions, and methods that all reach that limit may still differ on the barrier. Tunnelling, other conformers and a weakly bound molecule's free gliding are left out, so the spread isn't the whole error. These are single steps on an ideal face, and not rates of growth."}, "known_errors": ["This method's transition states missed our check against measurements: r²SCAN+rVV10 put 18 of 19, mostly of small molecules on silicon and metals, lower against the gas than experiments do, and was off by 0.38 eV on average (76% of their mean size, or 3.7 decades in a rate at 250 °C), and rev-vdW-DF2 by 0.30 eV (59%). A second check judged r²SCAN+rVV10's mean errors by pass marks that we fixed beforehand. Its measurements are mostly of small molecules, and its desorptions mostly of weakly bound ones, near 200 K. The 55 free-energy barriers to desorption from metals were 22% off, mostly too high, which passes, but is no better than guessing one value for all (rev-vdW-DF2 was 30% off, mostly too low, and misses). Without Au and Ag r²SCAN+rVV10's error is 32%, which would miss. The 31 on bare oxides and graphite were 18% off, which passes (rev-vdW-DF2 was 29% off, and misses). The 20 prefactors of desorption were 1.5 decades off, mostly too high, which only just passes, but is no better than guessing one value for all. The 16 free-energy barriers to a first reaction on metals were 26% off, mostly too low, which misses (rev-vdW-DF2 was 26% off, mostly too low, and misses). The 14 free-energy barriers to a layer's decomposition on metals were 51% off, mostly too high, which misses, and is no better than guessing one value for all (rev-vdW-DF2 was 50% off, and misses). The worst was four times too high, in a perfect layer that left its fragments no free site, and 3 more layers gave no value. The 10 chances that a precursor reacts at a collision were 4.2 decades off, too high in 8, which misses, and is no better than guessing one value for all (rev-vdW-DF2 was 4.0 decades off, too high in 8, and misses). About half of those references are our estimates from the dose that saturates a face, whereas the calculation is for its best site. The 12 chances that H₂ or CH₄ reacts at a collision with a metal were 1.6 decades off, too high in 12, which passes (rev-vdW-DF2 was 1.0 decades off, too high in 10, and passes). The 43 full layers' densities were 27% off, which misses. On metals the outcome was right for 42 of 43 molecules that react on heating, and 18 of 27 that leave whole, which misses. Another 5 of its slowest cases hadn't ended. No rate was checked for a precursor of Mo, Ru or Hf, on a native oxide, or for any precursor on a layer.", "The layer is one packing in a small periodic cell, on an ideal slab, and a missing molecule repeats in every cell. A real layer has a range of gaps, and boundaries and dirt, and can spread aside to make room. A co-reactant can also change it, as by hydrolysing a silane's remaining ligands. So these numbers don't say whether a real film grows. No barrier in a layer has been checked against a measurement.", "Forty cases on layers were searched again, from another seed and with twice the effort. In r²SCAN+rVV10, 76 bound states moved by 0.06 eV on average (5% of the binding), and three were lower by 0.2 to 0.9 eV. 126 reactions' tops moved by 0.15 eV (13% of their mean distance from the gas's level): 12 were lower by 0.2 to 1.3 eV, and 14 higher by 0.2 to 1.0. So the fastest rate at 250 °C moved over a hundredfold on 17 of 75 faces. Both searches share their potentials and their rules for sites, and can miss the same path.", "Outside the rates, energies are electronic ones, extrapolated to no smearing, with no zero-point, thermal or entropy terms and no spin–orbit coupling. They hold for this slab and coverage, and the slab's size wasn't varied for this case.", "These are calculated steps on ideal slabs, and no forecast of whether or where a film grows, even where the methods agree. A rule that we built on such steps called 22 of 50 published cases of selective deposition rightly (44%), where always saying “no selectivity” gets 25."], "on_the_full_layer": {"doubts": ["Some of these results are doubtful; see the notes after them."], "the_layer_alone": {"room_above_the_roomiest_site_Å": 3.3, "work_function_eV": 2.09, "dipole_e_Å": 0.42}, "binding": {"doubts": ["Some of these results are doubtful; see the notes after them."], "value": {"quantity": "adsorption energy of the whole precursor, which is negative where it binds", "eV": {"r²SCAN+rVV10": -4.45, "optB88-vdW": -3.75, "rev-vdW-DF2": -3.32}, "agreement": "The slab's 3 methods with dispersion agree on the sign, and span 1.13 eV, or 25% of r²SCAN+rVV10's value."}, "held_by": "bonding of its Cl to the face's Ti", "shortest_distances_Å": {"its Cl to the face's Ti": 2.53}, "height_of_its_Mo_above_the_undisturbed_layer's_highest_heavy_atom_Å": -0.4, "bader_charge_of_the_bound_molecule_e": -1.59, "notes": ["optB88-vdW's values are less sure, since the program warned of the bound precursor and the layer alone (density in vacuum).", "rev-vdW-DF2's values are less sure, since the program warned of the bound precursor and the layer alone (density in vacuum)."], "notes_on_the_results": {"doubts": ["The program warned of the electronic state or energy of the bound precursor (density in vacuum)."]}}, "reactions": [{"sort": "scission of its Mo–Cl bond", "equation": "MoCl₅ → MoCl₄* + Cl*", "outcome": "Its products lie above any top that was found, so it rises to them.", "doubts": ["Some of these results are doubtful; see the notes after them."], "values": [{"quantity": "reaction energy with all the products on the surface, from the layer and the gas apart", "eV": {"r²SCAN+rVV10": -3.62, "optB88-vdW": -3.02, "rev-vdW-DF2": -2.59}, "agreement": "The slab's 3 methods with dispersion agree on the sign, and span 1.03 eV, or 28% of r²SCAN+rVV10's value."}], "notes": ["optB88-vdW's values are less sure, since the program warned of the reaction's top, the products on the surface and the layer alone (density in vacuum).", "rev-vdW-DF2's values are less sure, since the program warned of the reaction's top, the products on the surface and the layer alone (density in vacuum)."], "states": [{"state": "the products on the surface", "energy_eV": -3.62, "lengths_Å": {"Mo239–Cl243": 4.85, "Cl243–Ti126": 2.36}, "height_of_its_Mo_above_the_undisturbed_layer's_highest_heavy_atom_Å": 0.3, "bonded_neighbours_Å": {"Ti126": "N144 2.12, N143 2.12, N148 2.12, N149 2.15, N106 2.18, Cl243 2.36", "Mo239": "Cl242 2.29, Cl240 2.31, Cl241 2.33, Cl244 2.44", "Cl243": "Ti126 2.36"}, "bader_charges_e": {"Ti126": 1.97, "Mo239": 1.6, "Cl243": -0.68}, "moments_muB": {"cell": 2.98, "Ti126": 0.0, "Mo239": 2.42, "Cl243": 0.0}, "work_function_eV": 3.86, "dipole_e_Å": -1.34}], "positions_Å": {"the products on the surface": "N106 6.69 0.00 10.28; Ti126 6.68 0.02 12.46; Ti138 5.34 2.69 12.33; N143 4.67 0.67 12.36; N144 7.36 2.02 12.33; N148 6.02 -1.99 12.34; N149 8.71 -0.68 12.32; Mo239 4.50 3.44 17.21; Cl240 3.72 1.74 18.55; Cl241 3.05 5.06 18.05; Cl242 6.56 4.07 17.99; Cl243 7.02 0.08 14.80; Cl244 5.32 3.06 14.93"}, "notes_on_the_results": {"doubts": ["The program warned of the electronic state or energy of the products on the surface (density in vacuum)."]}}], "not_searched": ["No further reaction was searched, since in the learned potential the precursor reacts freely with the face itself."], "note_on_the_rates": "The bound precursor hardly leaves at these temperatures, so its metal is taken up however slowly it then reacts.", "rates": {"celsius": [250, 400, 550], "gas_pressure_Pa": 10, "log10_collisions_with_a_site_per_second": [4.1, 4.1, 4.0], "the_whole_molecule": {"vibrations": "estimated", "entropy_of_adsorption_J_per_mol_K_at_400_C_and_1_bar": -208, "desorption": {"log10_prefactor_per_second_at_400_C": 18.7, "arrhenius_activation_energy_eV_at_400_C": {"r²SCAN+rVV10": 4.3, "rev-vdW-DF2": 3.17, "optB88-vdW": 3.61}, "log10_rate_constant_per_second": {"r²SCAN+rVV10": [-22.7, -13.5, -7.6], "rev-vdW-DF2": [-11.9, -5.0, -0.7], "optB88-vdW": [-16.1, -8.3, -3.4], "spread": [10.8, 8.5, 6.9]}}, "log10_share_of_sites_taken_if_it_did_not_react": {"r²SCAN+rVV10": [0.0, 0.0, 0.0], "rev-vdW-DF2": [0.0, 0.0, 0.0], "optB88-vdW": [0.0, 0.0, 0.0], "spread": [0.0, 0.0, 0.0]}}, "reactions": [{"equation": "MoCl₅ → MoCl₄* + Cl*", "note": "Its energy rises all the way to its products, with no transition state. By r²SCAN+rVV10 at 250 °C its product mostly falls back, so its rate rests on the assumed further step, and would be higher if that is quicker.", "vibrations": "from the clean face and estimated", "log10_rate_of_first_reaching_its_product_per_site_per_second": {"r²SCAN+rVV10": [4.1, 4.1, 4.0], "rev-vdW-DF2": [4.1, 4.1, 4.0], "optB88-vdW": [4.1, 4.1, 4.0], "spread": [0.0, 0.0, 0.0]}, "log10_rate_per_site_per_second": {"r²SCAN+rVV10": [-8.0, -6.2, -5.1], "rev-vdW-DF2": [-7.1, -5.5, -4.5], "optB88-vdW": [-7.0, -5.5, -4.5], "spread": [1.0, 0.7, 0.6]}}]}, "notes_on_the_results": {"doubts": ["The program warned of the electronic state or energy of the layer alone (density in vacuum)."]}}, "on_the_layer_with_one_molecule_missing": {"doubts": ["Some of these results are doubtful; see the notes after them."], "the_layer_alone": {"room_above_the_roomiest_site_Å": 4.0, "work_function_eV": 2.28, "dipole_e_Å": 0.26}, "binding": {"doubts": ["Some of these results are doubtful; see the notes after them."], "value": {"quantity": "adsorption energy of the whole precursor, which is negative where it binds", "eV": {"r²SCAN+rVV10": -6.72, "optB88-vdW": -6.1, "rev-vdW-DF2": -5.81}, "agreement": "The slab's 3 methods with dispersion agree on the sign, and span 0.91 eV, or 14% of r²SCAN+rVV10's value."}, "held_by": "bonding of its Cl to the face's Ti and bonding of its Mo to the face's N", "shortest_distances_Å": {"its Cl to the face's Ti": 2.43}, "height_of_its_Mo_above_the_undisturbed_layer's_highest_heavy_atom_Å": -2.2, "bader_charge_of_the_bound_molecule_e": -1.63, "notes": ["optB88-vdW's values are less sure, since the program warned of the bound precursor and the layer alone (density in vacuum).", "rev-vdW-DF2's values are less sure, since the program warned of the bound precursor and the layer alone (density in vacuum)."], "notes_on_the_results": {"doubts": ["The program warned of the electronic state or energy of the bound precursor (density in vacuum)."]}}, "reactions": [{"sort": "scission of its Mo–Cl bond", "equation": "MoCl₅ → MoCl₄* + Cl*", "outcome": "DFT converged a saddle, which in the learned potential leads from the whole precursor to the products. On the way in between the inhibitors, the potential found no hump that lay above both its own top of the reaction and a level 1.1 eV under the gas.", "doubts": ["Some of these results are doubtful; see the notes after them."], "values": [{"quantity": "energy of the saddle, from the layer and the gas apart", "eV": {"r²SCAN+rVV10": -5.86, "optB88-vdW": -5.33, "rev-vdW-DF2": -5.0}, "agreement": "The slab's 3 methods with dispersion agree on the sign, and span 0.86 eV, or 15% of r²SCAN+rVV10's value."}, {"quantity": "barrier, from the bound precursor to the saddle", "eV": {"r²SCAN+rVV10": 0.86, "optB88-vdW": 0.77, "rev-vdW-DF2": 0.81}, "agreement": "The slab's 3 methods with dispersion span 0.09 eV, or 10% of r²SCAN+rVV10's value."}, {"quantity": "that top less the same reaction's on the clean face, each from its own reactants apart, in its own cell and at its own best site, which needn't be the same one", "eV": {"r²SCAN+rVV10": -0.23, "optB88-vdW": -0.26, "rev-vdW-DF2": -0.17}, "agreement": "The slab's 3 methods with dispersion agree on the sign, and span 0.09 eV, or 39% of r²SCAN+rVV10's value."}, {"quantity": "reaction energy with all the products on the surface, from the layer and the gas apart", "eV": {"r²SCAN+rVV10": -6.8, "optB88-vdW": -6.24, "rev-vdW-DF2": -5.95}, "agreement": "The slab's 3 methods with dispersion agree on the sign, and span 0.85 eV, or 12% of r²SCAN+rVV10's value."}], "notes": ["optB88-vdW's values are less sure, since the program warned of the reaction's top, the products on the surface and the layer alone (density in vacuum).", "rev-vdW-DF2's values are less sure, since the program warned of the reaction's top, the products on the surface and the layer alone (density in vacuum)."], "states": [{"state": "the reaction's top", "energy_eV": -5.86, "lengths_Å": {"Mo213–Cl215": 3.33, "Mo213–Ti134": 2.78, "Cl215–Ti134": 2.78}, "height_of_its_Mo_above_the_undisturbed_layer's_highest_heavy_atom_Å": -2.3, "bonded_neighbours_Å": {"Ti134": "N146 2.11, N151 2.12, N147 2.17, N152 2.17, N114 2.17, Cl215 2.78", "Mo213": "N152 2.22, Cl217 2.35, Cl218 2.40, Cl214 2.45, Cl216 2.46", "Cl215": "Ti133 2.57, Ti134 2.78"}, "bader_charges_e": {"Ti134": 1.78, "Mo213": 1.36, "Cl215": -0.7}, "moments_muB": {"cell": 0.78, "Ti134": -0.27, "Mo213": 1.33, "Cl215": -0.01}, "work_function_eV": 3.49, "dipole_e_Å": -0.96}, {"state": "the products on the surface", "energy_eV": -6.8, "lengths_Å": {"Mo213–Cl215": 5.21, "Mo213–Ti134": 2.87, "Cl215–Ti134": 4.07}, "height_of_its_Mo_above_the_undisturbed_layer's_highest_heavy_atom_Å": -2.5, "bonded_neighbours_Å": {"Ti134": "N146 2.10, N151 2.13, N147 2.14, N114 2.14, N152 2.17, Cl217 2.46", "Mo213": "N152 2.04, Cl217 2.38, Cl214 2.40, Cl218 2.44, Cl216 2.44", "Cl215": "Ti133 2.39"}, "bader_charges_e": {"Ti134": 1.85, "Mo213": 1.32, "Cl215": -0.7}, "moments_muB": {"cell": 0.85, "Ti134": -0.09, "Mo213": 1.0, "Cl215": 0.0}, "work_function_eV": 3.14, "dipole_e_Å": -0.62}], "positions_Å": {"the reaction's top": "N114 1.34 4.00 10.28; Ti122 2.66 1.29 12.41; Ti133 -1.33 2.70 12.34; Ti134 1.26 3.99 12.46; Ti135 3.98 5.38 12.39; Ti138 5.41 2.68 12.37; N146 -0.70 4.74 12.23; N147 1.96 6.04 12.32; N151 0.66 1.97 12.24; N152 3.33 3.34 12.39; Mo213 2.99 3.51 14.58; Cl214 3.85 5.79 14.79; Cl215 -0.33 3.31 14.63; Cl216 5.33 2.81 14.84; Cl217 2.37 3.80 16.83; Cl218 2.26 1.24 14.82"}, "notes_on_the_results": {"doubts": ["The program warned of the electronic state or energy of the reaction's top (density in vacuum).", "The program warned of the electronic state or energy of the products on the surface (density in vacuum)."]}}], "not_searched": ["No further reaction was searched, since in the learned potential the precursor reacts freely with the face itself."], "note_on_the_rates": "The bound precursor hardly leaves at these temperatures, so its metal is taken up however slowly it then reacts.", "rates": {"celsius": [250, 400, 550], "gas_pressure_Pa": 10, "log10_collisions_with_a_site_per_second": [4.1, 4.1, 4.0], "the_whole_molecule": {"vibrations": "estimated", "entropy_of_adsorption_J_per_mol_K_at_400_C_and_1_bar": -218, "desorption": {"log10_prefactor_per_second_at_400_C": 19.3, "arrhenius_activation_energy_eV_at_400_C": {"r²SCAN+rVV10": 6.63, "rev-vdW-DF2": 5.72, "optB88-vdW": 6.01}, "log10_rate_constant_per_second": {"r²SCAN+rVV10": [-44.6, -30.4, -21.3], "rev-vdW-DF2": [-35.9, -23.6, -15.8], "optB88-vdW": [-38.6, -25.7, -17.5], "spread": [8.7, 6.8, 5.5]}}, "log10_share_of_sites_taken_if_it_did_not_react": {"r²SCAN+rVV10": [0.0, 0.0, 0.0], "rev-vdW-DF2": [0.0, 0.0, 0.0], "optB88-vdW": [0.0, 0.0, 0.0], "spread": [0.0, 0.0, 0.0]}}, "reactions": [{"equation": "MoCl₅ → MoCl₄* + Cl*", "note": "By r²SCAN+rVV10 at 250 °C its product mostly falls back, so its rate rests on the assumed further step, and would be higher if that is quicker.", "vibrations": "from the clean face and estimated", "over_its_transition_state_from_the_bound_molecule": {"log10_prefactor_per_second_at_400_C": 13.2, "arrhenius_activation_energy_eV_at_400_C": {"r²SCAN+rVV10": 0.92, "rev-vdW-DF2": 0.87, "optB88-vdW": 0.82}, "log10_rate_constant_per_second": {"r²SCAN+rVV10": [4.4, 6.4, 7.6], "rev-vdW-DF2": [4.9, 6.7, 7.9], "optB88-vdW": [5.3, 7.0, 8.2], "spread": [0.9, 0.6, 0.6]}}, "log10_reverse_rate_constant_per_second": {"r²SCAN+rVV10": [3.6, 5.6, 6.9], "rev-vdW-DF2": [3.6, 5.6, 6.9], "optB88-vdW": [3.9, 5.9, 7.1], "spread": [0.3, 0.3, 0.2]}, "log10_rate_of_first_reaching_its_product_per_site_per_second": {"r²SCAN+rVV10": [4.0, 4.1, 4.0], "rev-vdW-DF2": [4.1, 4.1, 4.0], "optB88-vdW": [4.1, 4.1, 4.0], "spread": [0.1, 0.0, 0.0]}, "log10_rate_per_site_per_second": {"r²SCAN+rVV10": [0.8, 0.7, 0.7], "rev-vdW-DF2": [1.3, 1.1, 1.0], "optB88-vdW": [1.4, 1.2, 1.1], "spread": [0.6, 0.5, 0.4]}}]}, "notes_on_the_results": {"doubts": ["The program warned of the electronic state or energy of the layer alone (density in vacuum)."]}}, "run_times": ["annealing of the layer with the learned potential PET-MAD and D3(BJ), 2 runs (212 to 238 atoms): 657 to 684 s each on 16 vCPUs (AMD EPYC).", "search for the precursor's poses on the layer with the learned potential PET-MAD and D3(BJ), 2 runs (218 to 244 atoms): 906 to 1,445 s each on 16 vCPUs (AMD EPYC, Intel Xeon).", "search for the precursor's reaction in the layer with the learned potential PET-MAD and D3(BJ), 2 runs (218 to 244 atoms): 2,585 to 5,023 s each on 16 vCPUs (AMD EPYC, Intel Xeon).", "r²SCAN+rVV10 relaxation of a molecule in the DFT code, with the learned potential PET-MAD choosing the steps (6 atoms): 102 s on 8 vCPUs (AMD EPYC).", "r²SCAN+rVV10 single point of a molecule in the DFT code, with a search for lower electronic states (6 atoms): 49 s on 8 vCPUs (AMD EPYC).", "r²SCAN+rVV10 relaxation, with the learned potential PET-MAD choosing the steps, 5 runs (218 to 244 atoms): 413 to 1,734 s each on 32 vCPUs (AMD EPYC, Intel Xeon).", "anneals by molecular dynamics, and relaxations with a learned potential, and not DFT, 5 runs (218 to 244 atoms): 158 to 206 s each on one shared H100.", "r²SCAN+rVV10 single point, with a search for lower electronic states, 6 runs (218 to 244 atoms): 378 to 1,374 s each on 32 vCPUs (AMD EPYC, Intel Xeon).", "r²SCAN+rVV10 relaxation, with the learned potential PET-MAD choosing the steps, 3 runs (212 to 238 atoms): 102 to 1,678 s each on 16 vCPUs (AMD EPYC, Intel Xeon).", "r²SCAN+rVV10 single point, with a search for lower electronic states, 2 runs (212 to 238 atoms): 2,102 to 3,889 s each on 16 vCPUs (AMD EPYC, Intel Xeon).", "r²SCAN+rVV10 search for a saddle in the DFT code, with the learned potential PET-MAD choosing the steps, 3 runs (218 to 244 atoms): 631 to 2,594 s each on 32 vCPUs (AMD EPYC).", "rev-vdW-DF2 single point, with a search for lower electronic states, 2 runs (212 to 238 atoms): 874 to 1,525 s each on 16 vCPUs (Intel Xeon).", "optB88-vdW single point, with a search for lower electronic states, 2 runs (212 to 238 atoms): 307 to 3,823 s each on 16 vCPUs (AMD EPYC, Intel Xeon).", "rev-vdW-DF2 single point of a molecule in the DFT code, with a search for lower electronic states (6 atoms): 35 s on 8 vCPUs (AMD EPYC).", "optB88-vdW single point of a molecule in the DFT code, with a search for lower electronic states (6 atoms): 52 s on 8 vCPUs (AMD EPYC).", "rev-vdW-DF2 single point, with a search for lower electronic states, 6 runs (218 to 244 atoms): 198 to 475 s each on 32 vCPUs (AMD EPYC, Intel Xeon).", "optB88-vdW single point, with a search for lower electronic states, 6 runs (218 to 244 atoms): 264 to 1,068 s each on 32 vCPUs (AMD EPYC, Intel Xeon)."]}